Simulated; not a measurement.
{"formula": "CaMn2(P2O7)2", "space_group": "P1", "property": "effective masses", "method": {"name": "r²SCAN+U without spin–orbit coupling or phonons, as the bare bands' conductivity masses, averaged over each edge's carriers at 300 K", "program": "The DFT code and BoltzTraP2 26.3.1"}, "notes": ["A carrier's mass is the harmonic mean over directions.", "The distance to the next band is the least at one k-point, among the states within 0.1 eV of the edge.", "A density-of-states mass is that of one band with both spins which would hold as many carriers.", "The moments are held in their order, which a real crystal may have lost at 300 K. Another order, even of nearly the same energy, can halve or double a heavy mass.", "Values are capped at 50 mₑ. A heavier mass is only rough, and the interpolation's noise can make it far too light.", "These masses can depend strongly on the U, and with the same U two codes differed by a quarter in one of our tests. Real carriers in such a crystal may hop as small polarons, which are left out.", "Coordinates of k are in the reciprocal axes of the conventional cell.", "The remaining notes are on the crystal's structure and ground state.", "In our tests on oxides, the gap in r²SCAN with a U missed measured ones by 0.5 eV on average, and was about as often too wide as too narrow.", "r²SCAN+U can choose the wrong magnetic order, or give one to a crystal that really has none."], "caution": "Some of these results are doubtful; see the notes after them.", "values": {"electron_mass_mₑ": 5.5, "electron_masses_by_direction_mₑ": {"along b": 2.0, "at 2° from the normal to the bc plane": 32, "normal to the ab plane": "over 50"}, "electron_density_of_states_mass_mₑ": 5.2, "effective_density_of_conduction_states_at_300_K_per_cm3": 3e+20, "conduction_bottom_at": "Γ", "distance_to_the_next_conduction_band_of_its_spin_eV": 0.45, "distance_to_the_conduction_bottom_of_the_other_spin_eV": 2.01, "hole_mass_mₑ": 7.2, "hole_masses_by_direction_mₑ": {"along a": 2.5, "at 4° from c": "over 50", "normal to the ac plane": "over 50"}, "hole_density_of_states_mass_mₑ": 7.0, "effective_density_of_valence_states_at_300_K_per_cm3": 4.6e+20, "valence_top_at": "zone-boundary point k = (0.5, 0, 0)", "distance_to_the_next_valence_band_of_its_spin_eV": 0.24, "distance_to_the_valence_top_of_the_other_spin_eV": 0.4}, "structure": {"cell": {"a": 5.223, "b": 6.018, "c": 10.263, "alpha": 74.87, "beta": 86.92, "gamma": 74.64}, "sites": [["Ca", "1a", -0.0006, 0.0036, -0.0009], ["Mn", "1a", 0.0772, 0.9471, 0.6351], ["Mn", "1a", 0.0941, 0.5938, 0.2806], ["P", "1a", 0.2138, 0.4431, 0.5893], ["P", "1a", 0.5203, 0.045, 0.7798], ["P", "1a", 0.6461, 0.5006, 0.1226], ["P", "1a", 0.9319, 0.118, 0.3301], ["O", "1a", 0.0187, 0.9385, 0.2433], ["O", "1a", 0.0345, 0.2784, 0.5969], ["O", "1a", 0.0948, 0.6236, 0.6692], ["O", "1a", 0.1367, 0.2626, 0.3172], ["O", "1a", 0.274, 0.5605, 0.4439], ["O", "1a", 0.3688, 0.0969, 0.9009], ["O", "1a", 0.354, 0.6325, 0.114], ["O", "1a", 0.4173, 0.8784, 0.7177], ["O", "1a", 0.4884, 0.2885, 0.6595], ["O", "1a", 0.6639, 0.3003, 0.2669], ["O", "1a", 0.7583, 0.373, 0.018], ["O", "1a", 0.8205, 0.9628, 0.8032], ["O", "1a", 0.8151, 0.6647, 0.1477], ["O", "1a", 0.8724, -0.0009, 0.4724]], "relaxed_in": "r²SCAN+U (U = 1.7 eV on Mn)", "starting_structure": "a calculated one from the Alexandria database"}, "ground_state": {"method": "r²SCAN+U", "program": "dft", "energy_above_hull_meV_per_atom": 42, "magnetic_order": "ferromagnetic", "kind_of_order_is_decided_in_this_method": false}, "notes_on_the_results": {"notes": ["Electrons, whose edge lies at Γ: 1.96 mₑ along b, 31.9 at 2° from the normal to the bc plane and 3600 normal to the ab plane, with a harmonic mean of 5.54. Their density-of-states mass, that of one band with both spins which would hold as many carriers as all their valleys do, is 5.24 mₑ. At the edge's own wavevector, the next band of its spin lies 0.46 eV higher. Among the states within 0.1 eV of the edge, that vertical distance falls to about 0.45 eV. The other spin's edge lies about 2.01 eV higher.", "Holes, whose edge lies at the zone-boundary point k = (0.5, 0, 0): 2.48 mₑ along a, 63 at 4° from c and 1700 normal to the ac plane, with a harmonic mean of 7.15. Their density-of-states mass, that of one band with both spins which would hold as many carriers as all their valleys do, is 6.99 mₑ. At the edge's own wavevector, the next band of its spin lies 0.29 eV lower. Among the states within 0.1 eV of the edge, that vertical distance falls to about 0.24 eV. The other spin's edge lies about 0.40 eV lower.", "The gap of these bands, 1.68 eV, is well under HSE06's, 3.20, but HSE06 can overstate the gaps of such compounds, so either may be the nearer.", "The remaining notes are on the crystal's structure and ground state.", "Another structure of this formula, one from the Materials Project in space group P1 too but with its atoms arranged differently, lies 14 meV per atom below the crystal.", "The magnetic order is undecided, since the lowest states are too close to rank with confidence."], "on_the_method": {"known_error": "We have no test on magnets or on bands as narrow as its electrons' and holes', whose masses depend strongly on the functional and the U, and whose real carriers often hop as small polarons."}}, "run_times": {"this_property": ["r²SCAN+U single point with band energies, 4 runs (21 atoms, 144 k-points, spin-polarised): from 61 s (bands at 99 k-points) to 2.1 min (bands at 320 k-points) on 16 vCPUs (AMD EPYC), summing to 7.2 min.", "BoltzTraP2, band interpolation and Boltzmann transport (21 atoms, 6 bands, 354 irreducible k-points): 5 s on 4 vCPUs (AMD EPYC).", "Together these used 1.9 vCPU-hours."]}}